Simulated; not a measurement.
{"formula": "La2NiGe3", "space_group": "Fmmm", "property": "relaxed structure and formation energy", "method": {"name": "r²SCAN", "program": "dft", "known_error": "On alloys and other crystals with few anions or none in our tests, it missed measured formation enthalpies by 0.05 eV per atom and volumes by 1.5% on average. Its competing phases and elements may have used any of our builds. Put on one zero, their energies agreed within 0.13 meV per atom in nine of ten, but about one magnetic run in fifty ended in another state."}, "notes": ["A learned potential took the relaxation's first steps, and DFT finished it. No distortion of lower symmetry was looked for, except any that an order of spins or orbitals brings, so the crystal may be unstable against one.", "The hull is built from a list of measured and predicted phases of these elements, in the same method. Most of those were relaxed by a learned potential and then loosely by DFT, which in a few left the potential's cell as it was.", "In our tests the cohesive energies of 22 transition metals missed by 0.4 eV per atom on average, and a compound carries its elements' errors in proportion.", "The states at the Fermi level are averaged over about 0.1 eV.", "A label such as La1 counts that element's sites, in the structure's order.", "The formation energy is relative to double hcp La, ferromagnetic fcc Ni and diamond Ge."], "values": {"formation_energy_eV_per_atom": -0.874, "energy_above_hull_meV_per_atom": 0, "cohesive_energy_eV_per_atom": 4.9, "band_gap_eV": 0.0, "states_at_fermi_level_per_eV_per_atom": 0.52, "unenhanced_sommerfeld_coefficient_mJ_per_K2_per_mol_of_atoms": 1.23, "density_g_per_cm3": 6.88, "volume_Å3_per_atom": 22.31, "magnetic_order": "none", "dimensions_of_bonding": 3, "is_polar": false, "nearest_neighbours_Å": {"Ni–Ge": 2.31, "La–Ge": 3.24}, "neighbours": {"La1": "8 Ge at 3.24 Å and 4 Ni at 3.27 Å", "La2": "10 Ge (4 at 3.26, 2 at 3.32 and 4 at 3.33 Å) and 2 Ni at 3.29 Å", "Ni": "3 Ge (2 at 2.31 and 1 at 2.32 Å) and 6 La (4 at 3.27 and 2 at 3.29 Å)", "Ge1": "1 Ni at 2.32 Å, 2 Ge at 2.53 Å and 6 La (4 at 3.24 and 2 at 3.32 Å)", "Ge2": "1 Ni at 2.31 Å, 2 Ge at 2.51 and 2.53 Å and 6 La (2 at 3.24, 2 at 3.26 and 2 at 3.33 Å)"}, "lowest_mixture_of_other_formulas": [{"formula": "LaNiGe2", "space_group": "Cmcm", "share_of_atoms": 0.667, "formation_energy_eV_per_atom": -0.809, "structure_is_from": "the Materials Project"}, {"formula": "LaGe", "space_group": "Cmcm", "share_of_atoms": 0.333, "formation_energy_eV_per_atom": -0.942, "structure_is_from": "the Materials Project"}], "energy_above_that_mixture_meV_per_atom": -21}, "measured": ["Measured on La2NiGe3 (AlB2-derived hexagonal, P6/mmm): band gap 0 eV (a metal, no gap).", "Measured on La2NiGe3 (AlB2-derived hexagonal): band gap 0 eV (a metal, no gap)."], "structure": {"cell": {"a": 8.383, "b": 8.812, "c": 14.498}, "sites": [["La", "8f", 0.25, 0.25, 0.25], ["La", "8h", 0, 0.2453, 0], ["Ni", "8i", 0, 0, 0.3338], ["Ge", "8i", 0, 0, 0.1737], ["Ge", "16n", 0.2382, 0, 0.4133]], "relaxed_in": "r²SCAN", "before_relaxation": {"source": "a calculated one from the Alexandria database", "space_group": "Fmmm", "cell": {"a": 8.442, "b": 8.75, "c": 14.619}, "sites": [["La", "8f", 0.25, 0.25, 0.25], ["La", "8h", 0, 0.2455, 0], ["Ni", "8i", 0, 0, 0.3335], ["Ge", "8i", 0, 0, 0.1733], ["Ge", "16n", 0.2389, 0, 0.4135]]}}, "notes_on_the_results": {"notes": ["Another structure of this formula, one built by analogy with a form of Ce₂NiGe₃, in space group P6/mmm, lies 4 meV per atom below the crystal, which counts as a tie, and has nearly the same volume.", "No lower state came from starting with parallel or opposed spins."]}, "run_times": {"relaxation_and_ground_state": ["The learned potential PET-OMat, first guess at the structure, which DFT may not use (12 atoms): 9 s on 4 vCPUs (Intel Xeon).", "r²SCAN single point, 7 runs (12 atoms): from 15 s (147 k-points, light settings) to 40 s (147 k-points, spin-polarised, light settings) on 4 vCPUs (AMD EPYC), summing to 2.9 min.", "r²SCAN single point, 5 runs: from 10 s (12 atoms, 360 k-points) to 20 s (24 atoms, 72 k-points, spin-polarised, light settings) on 16 vCPUs (AMD EPYC), summing to 74 s.", "r²SCAN relaxation (12 atoms, 147 k-points, 5 steps): 12 s on 16 vCPUs (AMD EPYC).", "r²SCAN single point with band energies (12 atoms, 192 k-points, bands at 160 k-points): 19 s on 16 vCPUs (AMD EPYC).", "Together these used 40 vCPU-minutes."]}}